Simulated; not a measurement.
{"formula": "Nb14FeIr", "space_group": "P4/mmm", "property": "relaxed structure and formation energy", "method": {"name": "r²SCAN", "program": "dft", "known_error": "On magnetic metals in our tests, it missed measured formation enthalpies by 0.08 eV per atom and volumes by 2% on average. Its competing phases and elements may have used any of our builds. Put on one zero, their energies agreed within 0.13 meV per atom in nine of ten, but about one magnetic run in fifty ended in another state."}, "notes": ["A learned potential took the relaxation's first steps, and DFT finished it. No distortion of lower symmetry was looked for, except any that an order of spins or orbitals brings, so the crystal may be unstable against one.", "The values with spin–orbit coupling rest on a further run, with no atom moved and the spins started along c. All the others leave it out.", "The hull is built from a list of measured and predicted phases of these elements, in the same method. Most of those were relaxed by a learned potential and then loosely by DFT, which in a few left the potential's cell as it was.", "In our tests the cohesive energies of 22 transition metals missed by 0.4 eV per atom on average, and a compound carries its elements' errors in proportion.", "The states at the Fermi level are averaged over about 0.1 eV.", "A label such as Nb1 counts that element's sites, in the structure's order.", "The formation energy is relative to bcc Nb, ferromagnetic bcc Fe and fcc Ir.", "Our list of phases has no other structure of this formula, so none was compared.", "r²SCAN puts the magnetic metals Cr, Fe and Co too low in energy beside many of their compounds, so one that has been made can seem unstable, most of all where that element is among its competing phases. In our tests, the formation energies of CoSb, Co₂P, Zr₂Co, HfCo₂, FeGe, FeSi and Cr₃Si lay about 0.1 to 0.2 eV per atom above measured ones, but those of Pt's alloys with Cr or Fe (CrPt₃, FePt, FePt₃ and Fe₃Pt) lay about as far below.", "r²SCAN can give a metal moments that are too large, or that the real one lacks, and can choose the wrong order."], "values": {"formation_energy_eV_per_atom": -0.1, "energy_above_hull_meV_per_atom": 29, "cohesive_energy_eV_per_atom": 6.47, "band_gap_eV": 0.0, "states_at_fermi_level_per_eV_per_atom": 0.82, "unenhanced_sommerfeld_coefficient_mJ_per_K2_per_mol_of_atoms": 1.92, "density_g_per_cm3": 9.32, "volume_Å3_per_atom": 17.25, "magnetic_order": "ferromagnetic", "kind_of_order_is_decided_in_this_method": true, "net_moment_μB_per_formula_unit": 0.8, "formation_energy_with_spin_orbit_eV_per_atom": -0.103, "band_gap_with_spin_orbit_eV": 0.0, "states_at_fermi_level_with_spin_orbit_per_eV_per_atom": 0.82, "dimensions_of_bonding": 3, "is_polar": false, "nearest_neighbours_Å": {"Nb–Fe": 2.8, "Nb–Nb": 2.8, "Nb–Ir": 2.81}, "neighbours": {"Nb1": "12 Nb (8 at 2.83 and 4 at 3.25 Å) and 2 Fe at 3.27 Å", "Nb2": "12 Nb (8 at 2.84 and 4 at 3.25 Å) and 2 Ir at 3.27 Å", "Nb3": "10 Nb (8 at 2.80 and 2 at 3.27 Å), 2 Fe at 3.25 Å and 2 Ir at 3.25 Å", "Nb4": "14 Nb (8 at 2.84, 4 at 3.25 and 2 at 3.27 Å)", "Nb5": "1 Fe at 2.80 Å, 12 Nb (6 at 2.80 to 2.84 and 6 at 3.21 to 3.33 Å) and 1 Ir at 2.81 Å", "Fe": "14 Nb (8 at 2.80, 4 at 3.25 and 2 at 3.27 Å)", "Ir": "14 Nb (8 at 2.81, 4 at 3.25 and 2 at 3.27 Å)"}, "lowest_mixture_of_other_formulas": [{"formula": "Nb15Ir", "space_group": "Pm-3m", "share_of_atoms": 0.845, "formation_energy_eV_per_atom": -0.126, "structure_is_from": "our own calculations"}, {"formula": "Nb6Fe7", "space_group": "R-3m", "share_of_atoms": 0.116, "formation_energy_eV_per_atom": -0.033, "structure_is_from": "the Materials Project"}, {"formula": "Nb3Ir", "space_group": "Pm-3n", "share_of_atoms": 0.039, "formation_energy_eV_per_atom": -0.487, "structure_is_from": "the Materials Project"}], "energy_above_that_mixture_meV_per_atom": 29}, "structure": {"cell": {"a": 6.497, "c": 6.539}, "sites": [["Nb", "1a", 0, 0, 0], ["Nb", "1c", 0.5, 0.5, 0], ["Nb", "2e", 0, 0.5, 0.5], ["Nb", "2f", 0, 0.5, 0], ["Nb", "8r", 0.2492, 0.2492, 0.2547], ["Fe", "1b", 0, 0, 0.5], ["Ir", "1d", 0.5, 0.5, 0.5]], "relaxed_in": "r²SCAN", "before_relaxation": {"source": "a calculated one from the Alexandria database", "space_group": "P4/mmm", "cell": {"a": 6.524, "c": 6.574}, "sites": [["Nb", "1a", 0, 0, 0], ["Nb", "1c", 0.5, 0.5, 0], ["Nb", "2e", 0, 0.5, 0.5], ["Nb", "2f", 0, 0.5, 0], ["Nb", "8r", 0.248, 0.248, 0.2552], ["Fe", "1b", 0, 0, 0.5], ["Ir", "1d", 0.5, 0.5, 0.5]]}}, "run_times": {"relaxation_and_ground_state": ["The learned potential PET-OMat, first guess at the structure, which DFT may not use (16 atoms): 9 s on 4 vCPUs (AMD EPYC).", "r²SCAN single point, 4 runs (16 atoms): from 23 s (36 k-points, spin-polarised) to 49 s (128 k-points, spin-polarised, light settings) on 4 vCPUs (Intel Xeon), summing to 2.4 min.", "r²SCAN single point, 15 runs (spin-polarised): from 9 s (16 atoms, 192 k-points, light settings) to 4.5 min (64 atoms, 192 k-points) on 16 vCPUs, summing to 12 min.", "r²SCAN relaxation, 3 runs (spin-polarised): from 18 s (16 atoms, 128 k-points, 5 steps) to 59 s (32 atoms, 72 k-points, 5 steps) on 16 vCPUs, summing to 1.8 min.", "r²SCAN single point with band energies (16 atoms, 768 k-points, bands at 98 k-points, spin-polarised): 31 s on 16 vCPUs (AMD EPYC).", "r²SCAN single point with density of states (16 atoms, 5×5×5 k-mesh, 10×10×10 k-mesh for the density of states, spin-polarised): 15 s on 16 vCPUs (AMD EPYC).", "r²SCAN+SOC single point with density of states (16 atoms, 5×5×5 k-mesh, 10×10×10 k-mesh for the density of states): 54 s on 16 vCPUs (AMD EPYC).", "Together these used 4.4 vCPU-hours."]}}